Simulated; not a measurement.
{"series": "XPS lines: Cl in place of the O on the dangling bonds in a stack of amorphous HfO₂ on monolayer WSe₂", "what_changes": "the site. The atom with the hole differs too, as each member says", "about": "These values are gathered from the members' own records, and the series may have further members that aren't given here. A pair of members is compared in the methods that have both. The methods disagree on it if two put it in opposite orders, each by more than any stated margin, and it's otherwise too close to tell if one is within that margin. Signs are counted likewise. A percentage is null where the mean size is within the margin. Agreement between methods doesn't show that they're right.", "quantities": [{"quantity": "the added atom's Cl 2p₃/₂ binding energy from the valence edge of monolayer WSe₂, in eV, with the defect in charge 0", "methods_and_checks": ["XPS binding energies by ΔSCF in VASP 6.6.1, with plane waves to 420 eV and PAW potentials, in the screened hybrid HSE06, the meta-GGA r²SCAN and the GGA PBEsol, each self-consistent. A binding energy is the total energy with one core electron taken from one atom, less the ground state's, with the atoms held. The valence electrons relax about the hole. The hole is spherical and has no spin, and the other core electrons are frozen, so there are no multiplets, spin–orbit splittings, satellites or widths. The structures were relaxed beforehand in our DFT code's HSE06 with D3(BJ). The runs have the one k-point (¼, ¼, ¼). The electron leaves the cell, and the hole's periodic images are removed by this study's own solution of Komsa and Pasquarello's model, with the layers' calculated optical permittivities. That leaves a lone hole at its nearest interface, with the thick layer on each side going on for ever, and with any layer of under 8.5 Å between them as it is. No layer has free carriers. That model has 0.9 Å of vacuum on each side of the monolayer, which best fitted the calculated potential about holes in such stacks. The defect has the lowest form that a search found near its site, from starts that were built by rule or proposed by learned potentials. It's named as it was built, and its bonds show what it became. Only a few of the added and near atoms have a hole. Most near ones were picked for a bond to an added atom or for the largest change of their potential in our DFT code, so they aren't typical. Each charge has the spin that a search for lower electronic states found in our DFT code, and keeps it with the hole. Of the charges that stayed at the defect, those given are up to three that HSE06 has lowest as the Fermi level crosses the gap of monolayer WSe₂, with the one at its top, and the neutral one of a bare O vacancy. None under −4 was tried, and those over +4 only for some impurities and added protons. The defect's own images are removed by that model too, with static permittivities, and its cell is lined up with the clean stack at the far atoms. Each binding energy is calculated as a difference from the same line in a gas, and put on an absolute scale by the measured Cl 2p₃/₂ at 207.22 eV in HCl (as given in Jolly, Lawrence Berkeley Laboratory report LBL-2565, 1974, on an old scale that is probably about 0.2 eV low). A shift uses no measured value. The valence edge of monolayer WSe₂ is the lone sheet's, at the layer's middle in the clean stack, in each functional's own bands, and a crystal's includes spin–orbit coupling. Its distance from this cell's last filled level is our DFT code's, with r²SCAN's for PBEsol. A measurement from the Fermi level is higher by that level's height over the edge. Against measurements, this study's HSE06 values (r²SCAN's at metals) were off on average by 0.32 eV (28.4%) in 55 shifts of atoms at interfaces or defects (with the right sign in 50 of the 51 of 0.3 eV or more), 0.33 eV (12.1%) in 16 shifts between layers (with the right sign in 16 of the 16 of 0.3 eV or more) and 0.42 eV (42% of a typical shift of 1 eV) in 38 lines counted from another element's or from a metal's Fermi level. Our marks are 25% with nine right signs in ten for each of the first two groups, and 0.5 eV for the third. By those, the first misses. Without GeO₂'s values, whose miss led us to change Ge's PAW file, the first group was 0.29 eV (26.6%) off, and the first misses. 49 more measured values have no calculated one. A measured peak's assignment to a bonding is itself often inferred, and some were measured on another shell, as Ga's and Ge's 3d. As a test of the frozen core, HSE06's shifts between gas molecules were set against all-electron ΔSCF in PySCF: Cl 2p was, on average over 2 shifts, 0.04 eV (4%) too large. Each value is one atom's, in one small model, and atoms of one bonding differ by a few tenths of an eV in a glass. The core is frozen but for the hole."], "members": [{"member": "a dangling bond on O, backed by one Hf, with Cl in place of the O (built at H205 and O195), 1.2 Å into the amorphous HfO₂ from interface 1: Cl211, added, with bonds to one Hf", "HSE06": 197.08, "r²SCAN": 197.26, "PBEsol": 197.49}, {"member": "a dangling bond on O, backed by two Hf, with Cl in place of the O (built at H206 and O165), 0.9 Å into the amorphous HfO₂ from interface 1: Cl211, added, with bonds to two Hf", "HSE06": 198.04, "r²SCAN": 198.19, "PBEsol": 198.4}], "agreement": {"margin": 0.1, "all methods": {"on_each_member's_sign": {"agree": 2, "disagree": 0}, "on_each_pair's_order": {"agree": 1, "disagree": 0}}, "r²SCAN against HSE06": {"on_each_member's_sign": {"agree": 2, "disagree": 0}, "on_each_pair's_order": {"agree": 1, "disagree": 0}, "mean_difference": 0.165, "mean_absolute_difference_as_percent_of_the_mean_size": 0.1, "mean_absolute_difference_in_changes_between_members_as_percent_of_their_mean_size": 3.1}, "PBEsol against HSE06": {"on_each_member's_sign": {"agree": 2, "disagree": 0}, "on_each_pair's_order": {"agree": 1, "disagree": 0}, "mean_difference": 0.385, "mean_absolute_difference_as_percent_of_the_mean_size": 0.2, "mean_absolute_difference_in_changes_between_members_as_percent_of_their_mean_size": 5.2}}}, {"quantity": "the change that the defect makes in an atom's Hf 4f binding energy, in eV, with the defect in charge 0", "methods_and_checks": ["XPS binding energies by ΔSCF in VASP 6.6.1, with plane waves to 420 eV and PAW potentials, in the screened hybrid HSE06, the meta-GGA r²SCAN and the GGA PBEsol, each self-consistent. A binding energy is the total energy with one core electron taken from one atom, less the ground state's, with the atoms held. The valence electrons relax about the hole. The hole is spherical and has no spin, and the other core electrons are frozen, so there are no multiplets, spin–orbit splittings, satellites or widths. The structures were relaxed beforehand in our DFT code's HSE06 with D3(BJ). The runs have the one k-point (¼, ¼, ¼). The electron leaves the cell, and the hole's periodic images are removed by this study's own solution of Komsa and Pasquarello's model, with the layers' calculated optical permittivities. That leaves a lone hole at its nearest interface, with the thick layer on each side going on for ever, and with any layer of under 8.5 Å between them as it is. No layer has free carriers. That model has 0.9 Å of vacuum on each side of the monolayer, which best fitted the calculated potential about holes in such stacks. The defect has the lowest form that a search found near its site, from starts that were built by rule or proposed by learned potentials. It's named as it was built, and its bonds show what it became. Only a few of the added and near atoms have a hole. Most near ones were picked for a bond to an added atom or for the largest change of their potential in our DFT code, so they aren't typical. Each charge has the spin that a search for lower electronic states found in our DFT code, and keeps it with the hole. Of the charges that stayed at the defect, those given are up to three that HSE06 has lowest as the Fermi level crosses the gap of monolayer WSe₂, with the one at its top, and the neutral one of a bare O vacancy. None under −4 was tried, and those over +4 only for some impurities and added protons. The defect's own images are removed by that model too, with static permittivities, and its cell is lined up with the clean stack at the far atoms. Each binding energy is calculated as a difference from the same line in a gas. A shift uses no measured value. The valence edge of monolayer WSe₂ is the lone sheet's, at the layer's middle in the clean stack, in each functional's own bands, and a crystal's includes spin–orbit coupling. Its distance from this cell's last filled level is our DFT code's, with r²SCAN's for PBEsol. A measurement from the Fermi level is higher by that level's height over the edge. Against measurements, this study's HSE06 values (r²SCAN's at metals) were off on average by 0.32 eV (28.4%) in 55 shifts of atoms at interfaces or defects (with the right sign in 50 of the 51 of 0.3 eV or more), 0.33 eV (12.1%) in 16 shifts between layers (with the right sign in 16 of the 16 of 0.3 eV or more) and 0.42 eV (42% of a typical shift of 1 eV) in 38 lines counted from another element's or from a metal's Fermi level. Our marks are 25% with nine right signs in ten for each of the first two groups, and 0.5 eV for the third. By those, the first misses. Without GeO₂'s values, whose miss led us to change Ge's PAW file, the first group was 0.29 eV (26.6%) off, and the first misses. 49 more measured values have no calculated one. A measured peak's assignment to a bonding is itself often inferred, and some were measured on another shell, as Ga's and Ge's 3d. As a test of the frozen core, HSE06's shifts between gas molecules were set against all-electron ΔSCF in PySCF: Hf 4f was, on average over 3 shifts, 0.29 eV (21%) too large. Each value is one atom's, in one small model, and atoms of one bonding differ by a few tenths of an eV in a glass. The core is frozen but for the hole."], "members": [{"member": "a dangling bond on O, backed by one Hf, with Cl in place of the O (built at H205 and O195), 1.2 Å into the amorphous HfO₂ from interface 1: Hf51, bonded to the added Cl, with bonds to seven O and one Cl", "HSE06": 0.25, "r²SCAN": 0.24, "PBEsol": 0.22}, {"member": "a dangling bond on O, backed by two Hf, with Cl in place of the O (built at H206 and O165), 0.9 Å into the amorphous HfO₂ from interface 1: Hf63, bonded to the added Cl, with bonds to six O and one Cl", "HSE06": -0.16, "r²SCAN": -0.15, "PBEsol": -0.15}, {"member": "a dangling bond on O, backed by two Hf, with Cl in place of the O (built at H206 and O165), 0.9 Å into the amorphous HfO₂ from interface 1: Hf86, bonded to the added Cl, with bonds to six O and one Cl", "HSE06": -0.11, "r²SCAN": -0.11, "PBEsol": -0.11}], "agreement": {"margin": 0.1, "all methods": {"on_each_member's_sign": {"agree": 3, "disagree": 0}, "on_each_pair's_order": {"agree": 2, "disagree": 0, "too_close_to_tell": 1}}, "r²SCAN against HSE06": {"on_each_member's_sign": {"agree": 3, "disagree": 0}, "on_each_pair's_order": {"agree": 2, "disagree": 0, "too_close_to_tell": 1}, "mean_difference": 0.0, "mean_absolute_difference_as_percent_of_the_mean_size": 3.8, "mean_absolute_difference_in_changes_between_members_as_percent_of_their_mean_size": 4.9}, "PBEsol against HSE06": {"on_each_member's_sign": {"agree": 3, "disagree": 0}, "on_each_pair's_order": {"agree": 2, "disagree": 0, "too_close_to_tell": 1}, "mean_difference": -0.00667, "mean_absolute_difference_as_percent_of_the_mean_size": 7.7, "mean_absolute_difference_in_changes_between_members_as_percent_of_their_mean_size": 9.8}}}]}